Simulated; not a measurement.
{"formula": "Pd3Pb", "space_group": "Pm-3m", "property": "relaxed structure and ground state", "method": {"name": "LAK", "program": "VASP 6.6.1", "in_general": "The crystal is relaxed with density functional theory in VASP, a plane-wave PAW code, using LAK, a meta-GGA functional, with spin. DFT starts from a learned potential's guess (PET-MAD or PET-OMat) where that lies near the starting structure, and from the starting structure too where the guess goes far. A few collinear magnetic orders are tried wherever a moment survives, and the relaxation keeps the starting symmetry unless such an order lowers it. All this is at 0 K, for perfectly ordered crystals, without zero-point energy, spin–orbit coupling, a Hubbard U or long-range dispersion forces. VASP gives the energies, forces and stresses, and our own optimiser moves the atoms and the cell, with the stress corrected for the finite cutoff."}, "structure": {"cell": {"a": 4.201}, "sites": [["Pd", "3c", 0, 0.5, 0.5], ["Pb", "1a", 0, 0, 0]], "relaxed_in": "LAK", "starting_structure": "a measured one from the Crystallography Open Database", "before_relaxation": {"space_group": "Pm-3m", "cell": {"a": 4.014}, "sites": [["Pd", "3c", 0, 0.5, 0.5], ["Pb", "1a", 0, 0, 0]]}}, "values": {"volume_Å3_per_atom": 18.54, "density_g_per_cm3": 11.79, "formation_energy_eV_per_atom": -0.248, "band_gap_eV": 0.0, "magnetic_order": "none"}, "measured": ["Measured at an unlisted temperature: a = 4.014 Å (Zeitschrift für Metallkunde 37, 137, 1946; COD 1538795). Cells that old were often given in kX units, and so may be 0.2% too short. The relaxed volume is 14.6% larger."], "notes_on_the_results": {"notes": ["Relaxed Pd₃Pb: space group Pm-3m, 4 atoms in the primitive cell, 18.54 Å³ per atom, 11.79 g/cm³", "Neighbours: Pd has 8 Pd at 2.97 Å and 4 Pb at 2.97 Å [cuboctahedron]. Pb has 12 Pd at 2.97 Å [cuboctahedron].", "Formation energy: −0.248 eV per atom, from fcc Pd (space group Fm-3m, ferromagnetic in LAK, unlike the real metal) and fcc Pb (space group Fm-3m).", "Magnetism: no moments. No lower state came from starting with parallel spins.", "Band gap (LAK): none, so it is a metal. Its electrons could fill whole bands, but these overlap the next by at least 0.93 eV. The density of states at the Fermi level, averaged over about 0.1 eV, is 0.14 per eV per atom."]}, "run_times": {"this_calculation": ["VASP, LAK single point, 3 runs (4 atoms, light settings): from 29 s (5×5×5 k-mesh, spin-polarised) to 85 s (500 k-points, spin-polarised) on 4 vCPUs, summing to 2.5 min.", "The learned potential PET-OMat, finite-difference Hessian to precondition DFT's relaxation, 2 runs (4 atoms): 7 to 8 s each on 4 vCPUs (AMD EPYC).", "VASP, LAK relaxation (4 atoms, 250 k-points, 4 steps): 1.8 min on 4 vCPUs (AMD EPYC).", "VASP, LAK relaxation (4 atoms, 1,458 k-points, 3 steps): 1.9 min on 16 vCPUs (Intel Xeon).", "VASP, LAK single point with band energies (4 atoms, 686 k-points, bands at 78 k-points): 1.8 min on 4 vCPUs (Intel Xeon).", "Together these used 56 vCPU-minutes."]}}